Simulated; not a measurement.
{"formula": "ZrGeTe3Se", "space_group": "Cmc2_1", "property": "electric field gradients and quadrupole couplings", "method": {"name": "r²SCAN+rVV10", "program": "dft", "known_error": "In our tests on 74 crystals, 83 quadrupole couplings of various elements lay typically 10% from the measured ones, and within 25% four times in five, though small ones can be far off."}, "notes": ["The gradients are for atoms at rest. Vzz is the tensor's principal value of largest size. A coupling is the size of eQVzz/h, for the isotope's tabulated quadrupole moment Q (Stone, IAEA, INDC(NDS)-0833, 2021). A site's number counts its element's sites in the structure's order.", "Spin–orbit coupling is left out, which can move the gradients at and beside Te. In our tests it moved some heavy elements' by next to nothing, and Bi's in Bi₂Se₃ by over half.", "The remaining notes are on the crystal's structure and ground state.", "Without spin–orbit coupling, a narrow gap in r²SCAN+rVV10 of a compound of Sb, Te, Hg or Tl can be too wide as well as too narrow."], "values": {"sites": {"Zr": {"Vzz_1e21_V_per_m2": -3.72, "asymmetry": 0.27, "isotope": "91Zr", "quadrupole_coupling_size_MHz": 15.8, "highest_NQR_line_MHz": 4.68}, "Ge": {"Vzz_1e21_V_per_m2": -11.4, "asymmetry": 0.17, "Vzz_axis": "towards a neighbouring Zr", "isotope": "73Ge", "quadrupole_coupling_size_MHz": 54.2, "highest_NQR_line_MHz": 9.02}, "Te1": {"Vzz_1e21_V_per_m2": -29.9, "asymmetry": 0.46}, "Te2": {"Vzz_1e21_V_per_m2": 27.8, "asymmetry": 0.19}, "Te3": {"Vzz_1e21_V_per_m2": 66.6, "asymmetry": 0.05}, "Se": {"Vzz_1e21_V_per_m2": 42.5, "asymmetry": 0.03}}}, "structure": {"cell": {"a": 3.947, "b": 16.001, "c": 11.022}, "sites": [["Zr", "4a", 0, 0.1534, 0], ["Ge", "4a", 0, 0.2734, 0.1912], ["Te", "4a", 0, 0.1165, 0.7265], ["Te", "4a", 0, 0.2179, 0.4217], ["Te", "4a", 0, 0.4021, 0.6856], ["Se", "4a", 0, 0.4663, 0.4735]], "relaxed_in": "r²SCAN+rVV10", "starting_structure": "a calculated one from the Open Quantum Materials Database"}, "ground_state": {"method": "r²SCAN+rVV10", "program": "dft", "energy_above_hull_meV_per_atom": 37, "magnetic_order": "none"}, "notes_on_the_results": {"notes": ["By Löwdin's projections, Ge's p orbital along the axis of Vzz holds 0.97 electrons, and the two across it 0.75 each on average. These counts move charge from anions to cations, so they compare only between sites with like neighbours, and to about 0.03 electron. In our tests such counts followed large changes of a gradient, but not always those of about 10%."]}, "run_times": {"this_property": ["r²SCAN+rVV10 single point with electric field gradients (12 atoms, 120 k-points): 46 s on 4 vCPUs (AMD EPYC).", "r²SCAN+rVV10 single point (12 atoms, 120 k-points): 58 s on 4 vCPUs (AMD EPYC).", "Together these used 6.9 vCPU-minutes."]}}